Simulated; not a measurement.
{"formula": "V8Mn2Co", "space_group": "C2/m", "property": "orbital make-up of the electronic states", "method": {"name": "r²SCAN, with Löwdin's projections of the states", "program": "our DFT code", "known_error": "In our tests on 61 crystals, our DFT code and VASP agreed within 0.05 eV on a centre and 1 point on a share nine times in ten, but another choice of orbitals often changes a share by 10 to 60% of itself, and typically moves a centre by 0.1 eV, or by 0.3 for an early metal's d and 0.7 for a metal's p."}, "notes": ["Our DFT code projects the states on free atoms' orbitals, made orthogonal by Löwdin's method, and our own script averages over energy, so counts and shares are approximate.", "A shell's centre is the mean energy of the middle 80% of its filled states, over all its element's atoms, and its marks are the means around their 10% and 90% points. Its count includes its share of the bonds, so a formally empty shell has one too.", "Energies are from the Fermi level, and states are counted down to −12 eV, or −17 for V 3d. A shell may have gaps between its marks, so its centre is a mean and needn't be a level. Weight in a distant band can pull a mark far out, and the centre too.", "Densities of states are of both spins, and are converged to about 5%, except beside narrow peaks and in dips. Those at the Fermi level are averaged over about 0.1 eV, so beside a steep edge they take in its tail.", "The rest of the states lies in shells that aren't named, such as most elements' outer s, or in no orbital, as between the atoms. Most metals' empty p shells aren't projected on, so their neighbours' counts and shares take in part of that weight.", "The remaining notes are on the crystal's structure and ground state.", "r²SCAN puts the magnetic metals Cr, Fe and Co too low in energy beside many of their compounds, so one that has been made can seem unstable, most of all where that element is among its competing phases.", "r²SCAN can give a metal moments that are too large, or that the real one lacks, and can choose the wrong order."], "structure": {"cell": {"a": 12.116, "b": 4.073, "c": 6.378, "beta": 120.57}, "sites": [["V", "4i", 0.0949, 0, 0.4542], ["V", "4i", 0.1807, 0, 0.9169], ["V", "4i", 0.3605, 0, 0.8091], ["V", "4i", 0.4517, 0, 0.2735], ["Mn", "4i", 0.2733, 0, 0.365], ["Co", "2a", 0, 0, 0]], "relaxed_in": "r²SCAN", "starting_structure": "a calculated one from the Alexandria database"}, "values": {"filled_shells": {"V 3d": {"electrons_per_atom": 4.0, "centre_eV": -1.8, "lower_mark_eV": -3.6, "upper_mark_eV": -0.4}, "Mn 3d": {"electrons_per_atom": 6.0, "centre_eV": -1.97, "lower_mark_eV": -3.4, "upper_mark_eV": -0.8}, "Co 3d": {"electrons_per_atom": 7.8, "centre_eV": -2.67, "lower_mark_eV": -3.9, "upper_mark_eV": -1.2}}, "states_at_the_fermi_level_per_eV_per_atom": 0.67, "mean_states_per_eV_per_atom_in_ranges_from_the_fermi_level": {"−1.5 to 0 eV": 1.3, "−0.3 to 0 eV": 0.81, "0 to 0.3 eV": 0.69, "0 to 1.5 eV": 1.11}, "shares_at_the_fermi_level_percent": {"V 3d": 70, "Mn 3d": 8, "Co 3d": 7, "the rest": 15}, "states_at_the_fermi_level_per_eV_per_atom_of_its_element": {"V 3d": 0.64, "Mn 3d": 0.3, "Co 3d": 0.51}}, "ground_state": {"method": "r²SCAN", "program": "our DFT code", "energy_above_hull_meV_per_atom": 43, "magnetic_order": "ferromagnetic"}, "notes_on_the_results": {"notes": ["Within 1.5 eV of the Fermi level the density of states, per eV and atom and averaged over about 0.1 eV, is highest (1.78) at +1.30 eV. Within 1.5 eV of the Fermi level it is lowest (0.67) at +0.10 eV."]}, "run_times": {"this_property": ["Our DFT code, r²SCAN single point with density of states (11 atoms, 567 k-points, 3,468-point k-mesh for the density of states, spin-polarised): 3.6 min on 16 vCPUs (AMD EPYC)."]}}